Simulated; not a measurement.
{"formula": "LaV2O6(IO3)", "space_group": "Pbcm", "property": "band gap", "method": {"name": "HSE06, without phonons or spin–orbit coupling, but for the values that name the coupling", "program": "dft", "known_error": "In our tests on 25 oxides of early transition metals to which it gave 2 to 4 eV, HSE06 missed the measured gap, mostly an edge of absorption, by 0.4 eV on average, and was usually too wide."}, "notes": ["HSE06's band edges were sought on its k-mesh, at points where the ground state's bands lie at or near their edges, and where its own levels pointed to a narrower gap. So a place that symmetry doesn't fix is usually taken from those bands, and is only rough.", "The change that spin–orbit coupling makes to the gap is from HSE06 made self-consistent with it.", "Coordinates of k are in the reciprocal axes of the conventional cell."], "structure": {"cell": {"a": 7.105, "b": 14.63, "c": 7.285}, "sites": [["La", "4d", 0.1521, 0.0485, 0.25], ["V", "4c", 0.4726, 0.25, 0], ["V", "4d", 0.1789, 0.7711, 0.25], ["I", "4d", 0.2961, 0.4421, 0.25], ["O", "4c", 0.7442, 0.25, 0], ["O", "4d", 0.0095, 0.6951, 0.25], ["O", "4d", 0.0833, 0.8735, 0.25], ["O", "4d", 0.4619, 0.7768, 0.25], ["O", "4d", 0.4773, 0.9953, 0.25], ["O", "8e", 0.1761, 0.5082, 0.0718], ["O", "8e", 0.3404, 0.1591, 0.0416]], "relaxed_in": "r²SCAN", "starting_structure": "a measured one from the Crystallography Open Database"}, "values": {"band_gap_eV": 3.95, "gap_type": "indirect", "valence_top_at": "Γ", "conduction_bottom_at": "near k = (0.04, 0.08, 0.39)", "least_direct_gap_eV": 4.0, "least_direct_gap_at": "near k = (0, 0, 0.33)", "band_gap_with_spin_orbit_eV": 3.95, "least_direct_gap_with_spin_orbit_eV": 4.0}, "ground_state": {"method": "r²SCAN", "program": "dft", "energy_above_hull_meV_per_atom": 0, "band_gap_eV": 2.83, "band_gap_with_spin_orbit_eV": 2.83, "magnetic_order": "none"}, "run_times": {"this_property": ["HSE06 single point with band energies, 2 runs (52 atoms): 49 s (18 k-points, bands at 7 k-points) and 58 s (8 k-points, bands at 2 k-points) on 32 vCPUs.", "HSE06+SOC single point with band energies (52 atoms, 8 k-points, bands at 2 k-points): 5.0 min on 32 vCPUs (Intel Xeon).", "Together these used 3.6 vCPU-hours."]}}